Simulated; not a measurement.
{"formula": "Ca2InAlSe5", "space_group": "Cmc2_1", "property": "spin–orbit splittings at the band edges", "method": {"name": "r²SCAN with spin–orbit coupling", "program": "dft", "known_error": "In our tests on 11 semiconductors with no atom heavier than tellurium, r²SCAN's split-off energies were typically 5% under the measured ones (in Carrier and Wei, arXiv:cond-mat/0403409), while its gaps are usually too narrow, and its spin splittings have had only one test against measurement (Sakano et al., arXiv:1205.3005)."}, "notes": ["The bands, and so the gap, were made self-consistent with spin–orbit coupling, with no atom moved.", "Coordinates of k are in the reciprocal axes of the conventional cell.", "The remaining notes are on the crystal's structure and ground state.", "The gap in r²SCAN+rVV10 is typically 20 to 30% too narrow, by our tests."], "structure": {"cell": {"a": 3.936, "b": 17.817, "c": 12.493}, "sites": [["Ca", "4a", 0, 0.1085, 0], ["Ca", "4a", 0, 0.1259, 0.3525], ["In", "4a", 0, 0.2141, 0.6382], ["Al", "4a", 0, 0.4402, 0.2378], ["Se", "4a", 0, 0.0447, 0.628], ["Se", "4a", 0, 0.2821, 0.9887], ["Se", "4a", 0, 0.3114, 0.2929], ["Se", "4a", 0, 0.3608, 0.6705], ["Se", "4a", 0, 0.5026, 0.4018]], "relaxed_in": "r²SCAN+rVV10", "starting_structure": "a calculated one from the Alexandria database"}, "values": {"r²SCAN_gap_without_the_coupling_eV": 1.78, "r²SCAN_gap_with_the_coupling_eV": 1.75, "valence_top_at": "near k = (0.18, 1, 0)", "conduction_bottom_at": "near k = (0.37, 0, 0)", "valence_spin_splitting_meV": 11, "conduction_spin_splitting_meV": 3}, "ground_state": {"method": "r²SCAN+rVV10", "program": "dft", "energy_above_hull_meV_per_atom": 36, "magnetic_order": "none"}, "notes_on_the_results": {"notes": ["Without the coupling, neither edge is a threefold level that lies clear of the other bands, so no split-off energy is given.", "Spins at the valence edge: the band's two branches lie 11 meV apart, with their spins along [0 1 0]. The edge is a valley away from the k-points at which time reversal makes them meet, so it has no linear coefficient. Of such points the band comes nearest to the edge at Γ, 24 meV lower, near which its branches part by 2αk, with α of 0.19 eV Å along [1 0 0] and next to nothing across it.", "Spins at the conduction edge: the band's two branches lie 2.6 meV apart. The edge is a valley away from the k-points at which time reversal makes them meet, so it has no linear coefficient. Of such points the band comes nearest to the edge at Γ, 49 meV higher, near which its branches part by 2αk, with α of 0.07 eV Å across [0 0 1] and next to nothing along it."]}, "run_times": {"this_property": ["r²SCAN single point, 2 runs (18 atoms): 16 s (24 k-points) and 40 s (120 k-points) on 4 vCPUs (AMD EPYC).", "r²SCAN single point with band energies (18 atoms, 24 k-points, bands at 50 k-points): 19 s on 16 vCPUs (AMD EPYC).", "r²SCAN single point with band energies (18 atoms, 24 k-points, bands at 23 k-points): 28 s on 4 vCPUs (AMD EPYC).", "r²SCAN+SOC single point with band energies (18 atoms, 24 k-points, with a search for the band edges over many further k-points): 1.7 min on 16 vCPUs (AMD EPYC).", "Together these used 38 vCPU-minutes."]}}